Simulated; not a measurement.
{"step": "SiI2* → SiI* + I*", "face": "TaSi₂(10-12)", "about": "Part of a network of reactions for the thermal atomic layer deposition of TaSi2 on itself. The slab was cut from the crystal at rev-vdW-DF2's lattice (a = 4.800, c = 6.586 Å), and is 7.6 Å thick, with its lowest 52% of atoms held and Si outermost. In rev-vdW-DF2 it had the lowest surface energy of 24 endings of 6 low-index faces that aren't polar, each in its smallest cell, at chemical potentials midway between those of the film's equilibria with its two neighbouring solids. In rev-vdW-DF2's tests of this slab with Cl, CO and an adatom, a finer k-mesh than the energies' moved an energy of adsorption by up to 0.009 eV (0.6%), a wider cell (where the site was the same) by 0.01 eV (0.7%), and more held layers by 0.06 eV (3.8%), where the percentages are of those energies' mean size.", "method": "Plane-wave PAW DFT in our DFT code. rev-vdW-DF2 made the structures and vibrations, from starts that learned potentials proposed, and r²SCAN+rVV10, optB88-vdW and RPBE are single points on those structures. optB88-vdW is close kin to rev-vdW-DF2, so their agreement shows little, and RPBE has no dispersion, so it binds large fragments too weakly. A star marks what is adsorbed. Each fragment is alone in its cell on a clean face, where a film that grows is crowded and rough. Energies are electronic, with no zero-point energy unless they say so. The slab is Ta27Si60, with its lowest 45 atoms held, in a cell of 1.53 nm² by 25 Å, with a dipole correction. Its k-mesh is 2×2 shifted for structures and 3×3 shifted for energies, which are extrapolated from a Gaussian smearing of 0.2 eV. Each energy had a search for lower electronic states. rev-vdW-DF2's also tested for a magnet, and the other methods have spin only where it found one. Wavenumbers are with the slab held still, so by the reduced mass the stretch of a bond to one of its atoms is too low, by up to about half where that atom is much the lighter. Reactants and products are each at their lowest found, and apart, from runs that aren't among those timed here. Free molecules and solids were relaxed in rev-vdW-DF2 too, in cells and meshes of their own, and each method has one cutoff for them and the slab. Atoms count as bonded within 1.22 times the sum of their covalent radii plus 0.1 Å, and hollows of different stacking aren't told apart.", "search": "The learned potential PET-MAD began 18 scans and 40 guesses with the bonds half made, and refined the lowest, which it also tried at 24 other places. Another learned potential climbed from 32 copies of the lowest tops. DFT tried 3 of the lowest paths, and a lower one may exist. Moves between sites and conformers are taken to be faster than the step. One calculator jumped between all these structures, which is the likely cause of any warning on its trajectory's energy.", "known_errors": ["Against 15 barriers of small molecules on Ru, Rh, Ir and NiAl, derived from measurements (three are those of functionals that match molecular beams, one of them RPBE), the mean absolute error was 0.41 eV (46% of the mean size) in rev-vdW-DF2, 0.50 (55%) in r²SCAN+rVV10, 0.35 (39%) in optB88-vdW and 0.16 (18%) in RPBE. On average rev-vdW-DF2 put the 7 from the gas 0.56 eV (77%) too low, the 5 splittings on the surface 0.29 eV (31%) too low and the 3 recombinations 0.28 eV (22%) too high. In rev-vdW-DF2, 29 differences between them of over 0.2 eV (0.87 on average) were 58% off, and 86% had the right sign. So rev-vdW-DF2 missed our pass mark (0.2 eV and 25%, with differences under 50% off and 85% right in sign). RPBE met it. Trends between faces are barely tested. No measured case had a halogen, a precursor or a large ligand, or was on Mo or a silicide.", "A random 162 steps were searched again on PET-MAD alone, about three times as hard and from another seed. In rev-vdW-DF2 its top was over 0.1 eV lower (about 14% of a typical barrier) in 24, and that much higher in 11. Only 10 of the lower ones were converged saddles that lead to the products, and those were at most 0.5 eV lower.", "As a test of the program alone, VASP made r²SCAN+rVV10 single points on the same structures for 1099 steps of smaller fragments without spin. Its barriers differed from our DFT code's by a mean 0.004 eV (0.6% of their mean size), and by at most 0.03."], "outcome": "The top is a saddle that was converged on DFT's forces, with a negative curvature along its mode. DFT relaxations from its two sides gave the structures before and after it. Those could stop at 0.05 eV/Å, so either may be a shelf and no true minimum.", "top_above_the_reactants_eV": {"rev-vdW-DF2": 0.0, "r²SCAN+rVV10": 0.01, "optB88-vdW": 0.01, "RPBE": 0.02, "range": "0.02 eV, of values near zero (0.01 eV without RPBE)"}, "top_above_the_free_molecule_eV": {"rev-vdW-DF2": -2.27, "r²SCAN+rVV10": -2.54, "optB88-vdW": -2.18, "RPBE": -1.32, "range": "1.22 eV, 59% of their mean size (0.36 eV without RPBE)", "signs": "agree"}, "reaction_energy_eV": {"rev-vdW-DF2": -0.98, "r²SCAN+rVV10": -1.05, "optB88-vdW": -0.92, "RPBE": -0.74, "range": "0.31 eV, 34% of their mean size (0.13 eV without RPBE)", "signs": "agree"}, "rates": {"about": "By transition-state theory, at kT/h over the highest in free energy of the top and the two sides, with no tunnelling, diffusion or count of equivalent paths. Where two fragments meet, a constant is per site, and is to be multiplied by both coverages. The adsorbate's atoms vibrate harmonically on a rigid slab, with imaginary modes and those under 50 cm⁻¹ raised to that, which understates the entropy of what is loosely bound.", "°C": [200, 300, 400], "forward": {"rev-vdW-DF2_zero_point_change_to_the_top_eV": -0.01, "rev-vdW-DF2_prefactor_over_the_top_at_300_°C_per_s": "2.9e+12", "log10_rate_constant_per_s": {"rev-vdW-DF2": [12.5, 12.5, 12.5], "r²SCAN+rVV10": [12.4, 12.5, 12.5], "optB88-vdW": [12.4, 12.5, 12.5], "RPBE": [12.3, 12.3, 12.4], "range": [0.2, 0.2, 0.1], "range_without_RPBE": [0.1, 0.0, 0.0]}}, "backward": {"rev-vdW-DF2_zero_point_change_to_the_top_eV": -0.02, "rev-vdW-DF2_prefactor_over_the_top_at_300_°C_per_s": "9.3e+12", "log10_rate_constant_per_s": {"rev-vdW-DF2": [2.7, 4.5, 5.8], "r²SCAN+rVV10": [1.8, 3.8, 5.2], "optB88-vdW": [3.2, 4.9, 6.1], "RPBE": [5.0, 6.4, 7.4], "range": [3.2, 2.6, 2.2], "range_without_RPBE": [1.4, 1.1, 0.9]}}, "from_the_gas": {"about": "Of an ideal gas that is trapped at every collision, and then either leaves or takes this step, on 15 sites a nm².", "collisions_per_site_and_s_at_10_Pa": [4800.0, 4400.0, 4000.0], "log10_chance_per_collision": {"rev-vdW-DF2": [0.0, 0.0, 0.0], "r²SCAN+rVV10": [0.0, 0.0, 0.0], "optB88-vdW": [0.0, 0.0, 0.0], "RPBE": [0.0, 0.0, 0.0], "range": [0.0, 0.0, 0.0], "range_without_RPBE": [0.0, 0.0, 0.0]}}}, "in_rev-vdW-DF2": {"apart": {"SiI2*": "I to 1 Ta; Si to 1 Si and 1 Ta", "I*": "I to 1 Si and 2 Ta", "SiI*": "Si to 2 Si and 2 Ta"}, "along_the_path": {"before": {"eV_against_the_top_on_the_structures_mesh": 0.0, "parting_I1–Si2_Å": 2.69, "bonded": "I to 1 Ta; Si to 1 Si and 1 Ta"}, "top": {"eV_against_the_top_on_the_structures_mesh": 0.0, "parting_I1–Si2_Å": 2.91, "bonded": "I to 1 Si and 1 Ta; Si to 2 Si and 1 Ta"}, "after": {"eV_against_the_top_on_the_structures_mesh": -0.35, "parting_I1–Si2_Å": 4.03, "bonded": "I to 1 Si and 1 Ta; Si to 2 Si and 1 Ta"}}, "at_the_top": {"bonds_to_the_slab_Å": {"I1–Ta(s)": [2.95], "I1–Si(s)": [2.97], "Si2–Si(s)": [2.41, 2.87], "Si2–Ta(s)": [2.52]}, "own_bonds_Å": {"I1–Si2": 2.91, "Si2–I3": 2.48}, "bader_charge_e": -0.4, "bader_charges_e": {"I1": -0.34, "Si2": 0.35, "I3": -0.41}, "work_function_eV": {"clean": 4.94, "with_it": 4.83}, "d_band_centre_of_the_bonded_atoms_when_clean_eV": 0.62, "largest_move_of_a_slab_atom_Å": 0.17, "wavenumbers_cm-1": "41i 18 25 55 58 101 125 189 417", "structure_Å": "I1 0.00 0.00 2.04; Si2 -0.02 2.79 1.24; I3 -0.32 4.10 3.33; Ta(s) 0.95 -0.26 -0.74; Si(s) -1.37 -1.51 -0.12; Ta(s) -0.45 2.66 -1.24; Si(s) 0.38 5.11 -0.40; Si(s) 1.96 2.14 0.04"}}, "notes": ["No barrier was sought between the gas and its adsorbed state."], "notes_on_the_results": {"doubts": ["I* moves an atom of the slab by 1.39 Å, so it doesn't simply lie on the face as that was cut."]}, "run_times": ["a search for a fragment's poses with the learned potential PET-MAD (90 atoms): 723 s on 16 vCPUs (AMD EPYC).", "a search for a step's saddles with the learned potential PET-MAD (90 atoms): 1,205 s on 16 vCPUs (AMD EPYC).", "rev-vdW-DF2 search for a saddle and its ends in our DFT code, with the learned potential PET-MAD choosing the steps, 2 runs (90 atoms): 552 to 1,798 s each on 16 vCPUs (AMD EPYC).", "rev-vdW-DF2 relaxation of a slab in our DFT code (87 atoms): 36 s on 16 vCPUs (AMD EPYC).", "rev-vdW-DF2 single point on a slab in our DFT code, with a search for lower electronic states, 3 runs (87 to 90 atoms): 24 to 385 s each on 16 vCPUs (AMD EPYC).", "r²SCAN+rVV10 single point on a slab in our DFT code, with a search for lower electronic states, 2 runs (87 to 90 atoms): 135 to 238 s each on 16 vCPUs (AMD EPYC).", "optB88-vdW single point on a slab in our DFT code, with a search for lower electronic states, 2 runs (87 to 90 atoms): 43 to 87 s each on 16 vCPUs (AMD EPYC).", "RPBE single point on a slab in our DFT code, with a search for lower electronic states, 2 runs (87 to 90 atoms): 48 to 69 s each on 16 vCPUs (AMD EPYC).", "searches for saddles and their ends with a learned potential, and not DFT (90 atoms): 24 s on one shared H100.", "rev-vdW-DF2 force constants of an adsorbate by finite differences in our DFT code (90 atoms): 399 s on 16 vCPUs (AMD EPYC)."]}